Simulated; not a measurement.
{"formula": "AgZnInSe3", "space_group": "Cm", "property": "point defect", "of": {"defect": "Mn on Zn's site"}, "method": {"name": "r²SCAN+rVV10 supercell at one k-point, searched from several starting structures in PBEsol, corrected for its size, and set against HSE06's band edges", "program": "VASP 6.6.1, with our DFT code for the band edges and the permittivity, and pydefect 0.10.1 for the correction", "known_error": "Twenty-nine levels of Ti to Cu, nearly all in tetrahedral semiconductors, were 0.2 eV from measured ones on average, but both in gaps of over 3.5 eV were 0.8 too high; formation energies were 0.5 eV off for Schottky and Frenkel pairs, nearly all in halides, and a like calculation of neutral oxygen vacancies was 0.8 eV off."}, "notes": ["Where Mn has a partly filled d or f shell, its levels are less sure, since r²SCAN misplaces such a shell.", "The remaining notes are on the crystal's structure and ground state.", "r²SCAN+rVV10 puts Cu's and Ag's filled d levels too high, so such a compound's gap is typically 0.6 to 1.1 eV too narrow, and can close."], "caution": "Some of these results are doubtful; see the notes after them.", "values": {"host_band_gap_eV": 0.95, "stable_charges": [0], "transition_levels": [], "formation_energy_with_fermi_level_at_valence_band_top_eV": {"+1": 0.51, "0": 0.08}, "formation_energy_with_fermi_level_in_mid_gap_eV": 0.08, "growth_for_these_energies": {"favours_the_defect": "most", "chemical_potentials_from_elements_at_0_K_eV": {"Mn": -1.38, "Zn": -1.17}, "in_equilibrium_with": ["the phases into which the crystal would decompose, in its place", "solid ZnSe from the Materials Project", "solid MnSe from the Materials Project"]}, "unpaired_electrons": {"0": 5}}, "structure": {"cell": {"a": 13.861, "b": 4.132, "c": 5.985, "beta": 115.6}, "sites": [["Ag", "2a", 0, 0, 0], ["Zn", "2a", 0.3405, 0, 0.3465], ["In", "2a", 0.6696, 0, 0.6629], ["Se", "2a", 0.1792, 0, 0.9424], ["Se", "2a", 0.496, 0, 0.2661], ["Se", "2a", 0.8344, 0, 0.5642]], "relaxed_in": "r²SCAN+rVV10", "starting_structure": "a calculated one, made by putting other elements into a structure from the Materials Project or the Crystallography Open Database and relaxing it with the learned potential PET-OMat"}, "ground_state": {"method": "r²SCAN+rVV10", "program": "our DFT code", "energy_above_hull_meV_per_atom": 18, "magnetic_order": "none"}, "notes_on_the_results": {"notes": ["Charges from +3 to −1 were calculated, in a supercell of 48 atoms whose images lie 10.2 Å apart. There, at one mean-value k-point, away from Γ, VASP relaxed 28 defect structures with PBEsol, and then, with r²SCAN+rVV10, the best at each charge that the defect held. A relaxation stops, often at its first step in the second functional, once it is predicted to gain under 4 meV more in the first or 8 meV in the second, and that gain is counted. One that runs out of steps may have up to 50 meV left. The size correction (after Kumagai and Oba) uses a static permittivity of 9.7 to 10.5 by axis, from our DFT code's perturbation theory with r²SCAN. That functional gives this crystal a direct gap of only 0.42 eV, so the permittivity is a rough one, from a coarse k-mesh that avoids the points of high symmetry.", "Aligned by the mean electrostatic potential, HSE06's valence-band top lies 0.36 eV below r²SCAN+rVV10's, and its conduction-band bottom 0.24 eV above r²SCAN+rVV10's, whose gap is 0.35 eV with the supercell's settings. Unless it is said below, a deep level stays put while those edges move, so its depth changes by that edge's shift.", "The defect is neutral at every Fermi level, with no level in the gap. No positive state was found to be stable in the gap (though the crossing (+1/0) lies only 0.43 eV inside the valence band).", "At a charge of 0, with five unpaired electrons and 96% of the atoms' spin on one Mn, it has 4 Se at 2.47 to 2.55 Å, where Zn had 4 Se at 2.40 to 2.48 Å.", "These energies put the crystal 18 meV per atom above its competing phases of other formulas, which is within the functional's error, so it is taken as level with them, which narrows the chemical potentials' range or fixes them.", "With the Fermi level at the valence-band top, the formation energy is 4.20 eV at a charge of +3, 2.68 eV at +2 and 2.31 eV at −1. By these runs those charges are never stable, and in a larger cell the defect may not keep them.", "Elemental Mn is taken as antiferromagnetic, body-centred cubic δ-Mn. That came out below α-Mn, the real form at room temperature, in the collinear magnetic orders that we calculated.", "At a charge of +1, where it isn't stable, the last carriers may be the band's own, which only so small a cell holds near the defect. Only the nearest neighbours are listed, so longer bonds may be left out."]}, "run_times": {"this_property": ["Our DFT code, r²SCAN single point, 2 runs (6 atoms): 14 s (64 k-points) and 22 s (243 k-points) on 4 vCPUs (AMD EPYC).", "Our DFT code, r²SCAN single point with band energies (6 atoms, 144 k-points, bands at 283 k-points): 15 s on 16 vCPUs (AMD EPYC).", "Our DFT code, r²SCAN single point with band energies, 2 runs (6 atoms): 9 s (135 k-points, bands at 4 k-points) and 14 s (144 k-points, bands at 10 k-points) on 4 vCPUs (AMD EPYC).", "Our DFT code, HSE06 single point with band energies (6 atoms, 135 k-points, bands at 1 k-point): 85 s on 16 vCPUs (AMD EPYC).", "Our DFT code, HSE06 single point (6 atoms, 135 k-points): 72 s on 16 vCPUs (AMD EPYC).", "Our DFT code, r²SCAN DFPT permittivity and Born charges with their ground state (6 atoms, 48 k-points): 2.8 min on 4 vCPUs (AMD EPYC).", "Our DFT code, r²SCAN DFPT Γ-point phonons with their ground state (6 atoms, 48 k-points): 4.2 min on 16 vCPUs (AMD EPYC).", "pydefect, finite-size charge corrections, 30 runs: 2 to 3 s each on 4 vCPUs, summing to 63 s.", "Its runs, timed or not, include those on the perfect crystal, and any on an element, but not those behind its hull of competing phases."]}}